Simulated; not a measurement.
{"compound": "C9H21O3Sb", "formula": "C9H21O3Sb", "g_per_mol": 299.0, "smiles": "CC(C)[O][Sb]([O]C(C)C)[O]C(C)C", "crystal": "The start is a measured structure (at 173 K, Fleischer et al., 2001, doi:10.1039/b007926j; COD 7010312). As it's used here, it's in Pbca and is made of molecules, with 8 C9H21O3Sb in a primitive cell.", "method": "Plane-wave PAW DFT in VASP 6.6.1, at 520 eV, without spin–orbit coupling. rev-vdW-DF2 relaxed the crystal, with its cell and in its starting symmetry unless a mode at Γ proved clearly unstable, and the free molecule. r²SCAN-D4, r²SCAN+rVV10 and, in all but the dearest crystals, PBE0-D4 are single points on those structures. The compound is taken to stay this crystal and to evaporate whole: melting, other crystal forms, the loss of a ligand and decomposition weren't calculated, so a value doesn't show that it can be sublimed. Each molecule is in a cube that keeps it over 9 Å from its images, with a dipole correction. The crystal's k-mesh is 2×1×1 for its energies, in a primitive cell of 8.9×15.3×18.6 Å, and repeats over at least 10.5 Å for its relaxation. PBE0's exact exchange is cut off at 7 Å in both phases. No larger or smaller molecule was tried in the vapour. Its vibrations weren't calculated, so it has no vapour pressure, and the crystal's stability is untested.", "known_errors": ["In a check against measurements, rev-vdW-DF2 met our marks for enthalpies and temperatures, but missed our mark for changes between like compounds. They're mostly halides, carbonyls, cyclopentadienyls and β-diketonates, with no amide or alkoxide. Some vibrations, single points and gases' shapes were redone after its first scores.", "On 69 measured crystals the enthalpy's mean error was 13% in rev-vdW-DF2, 13% in r²SCAN-D4, 19% in r²SCAN+rVV10 and 11% in PBE0-D4, with biases of +8%, +3%, +17% and +3%. Part of that is the measurements', as two of one compound differ by 13% on average, in the 39 that have several. In rev-vdW-DF2 the change between 92 like pairs was off by 14 kJ/mol (81% of its mean size), with the right sign in 40 of the 53 changes of 10 kJ/mol or more.", "On 29, the kelvins at which a measured pressure is reached were off by 8%, 12%, 8% and 12%, in that order of methods, and the pressures by a mean 1.0, 1.6, 1.0 and 1.7 powers of ten. For the 16 metal-organics, hypothetical packings included, log10 of the calculated pressure over the measured one averaged +1.2, +1.9, +0.1 and +2.4, and 9 M(acac)3's entropies of sublimation were 12 to 20% too high, which r²SCAN+rVV10's high enthalpies offset.", "Hypothetical packings were off by 24% in 25 enthalpies and 15% in 6 temperatures, in rev-vdW-DF2. The worst temperature, ZrBr4's, was off by -44%.", "A second DFT program, our DFT code, repeated 44 early crystals' static energies on the same structures. It differed by a mean 1.5% in r²SCAN+rVV10, but was always lower in rev-vdW-DF2: by 4 to 7% for compounds with carbon, and by up to 18% for halides.", "In small crystals, 680 eV (six tested) or finer grids (five) moved the static energies by 0.6% at most. Another 3 Å on the least vacuum and the mesh's least repeat (eleven) moved them by up to 0.3%, or 2% in SbI3. A larger cell for the vibrations moved six crystals' entropies by up to 1.6%, and their lowest optical modes by up to 7%, but in 39 whose first cell had forces of over 0.04 eV/Å it moved the entropy by up to 6%, and in 17 of those a low mode by 10 to 58%. ", "For a random 30 early molecules of over 35 atoms, a longer search of the gas's shapes, from another seed, gained at most 0.6 kJ/mol (0.3% of the static energy). "], "spin": {"net_unpaired_electrons": "0", "about": "No other spin of the crystal's own molecule was calculated."}, "sublimation": [{"change": "C9H21O3Sb, crystal → C9H21O3Sb, gas", "static_energy_kJ_per_mol": {"rev-vdW-DF2": 106.7, "r²SCAN-D4": 95.8, "r²SCAN+rVV10": 107.8, "PBE0-D4": 95.9, "range": "12.0 kJ/mol, 12% of their mean size"}, "enthalpy_at_298_K_kJ_per_mol_guessed_as_2RT_less": {"rev-vdW-DF2": 101.7, "r²SCAN-D4": 90.9, "r²SCAN+rVV10": 102.9, "PBE0-D4": 90.9, "range": "12.0 kJ/mol, 12% of their mean size"}}], "parts_of_the_first_static_energy_kJ_per_mol": {"parting_the_rigid_molecules_in_rev-vdW-DF2": 115.8, "their_relaxing_in_the_gas_in_rev-vdW-DF2": -9.2, "the_D4_term_of_r²SCAN-D4": 53.1, "the_D4_term_of_PBE0-D4": 90.2}, "in_rev-vdW-DF2": {"mean_bonds_Å": {"measured": {"Sb–O": 1.961}, "relaxed_crystal": {"Sb–O": 2.013}, "gas": {"Sb–O": 1.985}}, "crystal": {"density_g_per_cm3": 1.569, "short_contacts_between_molecules_Å": {"Sb···O": 2.59, "Sb···Sb": 3.79, "Sb···C": 3.6}, "space_group": "Pbca", "hall_symbol": "-P 2ac 2ab", "cell_Å_and_degrees": [8.917, 18.607, 15.253, 90.0, 90.0, 90.0], "fractional_sites": "Sb 0.9354 0.5688 0.0836; O 0.1093 0.5010 0.0610; O 0.0446 0.6064 0.1905; O 0.0136 0.6449 0.0046; C 0.3445 0.4420 0.0872; C 0.1245 0.4217 0.1890; C 0.9335 0.7169 0.2474; C 0.0296 0.6185 0.3464; C 0.1780 0.7458 0.0288; C 0.2485 0.6448 0.9257; C 0.2070 0.4750 0.1306; C 0.9533 0.6361 0.2598; C 0.1699 0.6655 0.0108; H 0.3981 0.4808 0.0425; H 0.3143 0.3935 0.0498; H 0.4270 0.4261 0.1374; H 0.0273 0.4476 0.2207; H 0.1993 0.4018 0.2413; H 0.0842 0.3758 0.1499; H 0.8789 0.7289 0.1842; H 0.8641 0.7399 0.3003; H 0.0439 0.7439 0.2480; H 0.0491 0.5602 0.3523; H 0.1389 0.6461 0.3496; H 0.9614 0.6363 0.4026; H 0.1244 0.7585 0.0920; H 0.2953 0.7648 0.0303; H 0.1183 0.7752 0.9767; H 0.2431 0.5862 0.9153; H 0.3674 0.6612 0.9271; H 0.1938 0.6716 0.8696; H 0.2413 0.5220 0.1701; H 0.8402 0.6109 0.2595; H 0.2230 0.6364 0.0660"}, "gas": {"C9H21O3Sb": {"search": "The learned potential OrbMol-v2 relaxed 64 shaken starts, with any groups turned, and no other isomer tried. DFT relaxed the shape that it has in the crystal's start, and the potential's lowest. They ended within 0.3 kJ/mol.", "dipole_D": 1.1, "structure_Å": "Sb -0.843 -0.559 -0.581; O -1.226 1.224 0.203; O 0.841 -0.099 -1.525; O -0.046 -1.411 1.024; C -0.614 3.166 1.451; C -0.460 3.142 -1.078; C 3.018 0.880 -1.620; C 2.722 -1.590 -1.143; C 1.489 -1.466 2.852; C -0.884 -0.638 3.171; C -0.307 2.339 0.209; C 2.163 -0.186 -0.946; C 0.318 -0.712 2.237; H -0.497 2.560 2.362; H -1.651 3.533 1.411; H 0.063 4.032 1.517; H 0.208 4.018 -1.073; H -1.498 3.495 -1.177; H -0.210 2.522 -1.951; H 2.589 1.881 -1.462; H 4.041 0.870 -1.214; H 3.068 0.692 -2.703; H 2.093 -2.331 -0.628; H 2.750 -1.834 -2.217; H 3.745 -1.664 -0.741; H 2.339 -1.505 2.155; H 1.820 -0.975 3.781; H 1.189 -2.498 3.089; H -1.702 -0.070 2.704; H -0.613 -0.141 4.117; H -1.242 -1.654 3.401; H 0.734 1.965 0.272; H 2.111 0.026 0.139; H 0.641 0.318 1.991"}}}, "run_times": ["r²SCAN single point on a molecule, to choose its spin, in VASP (34 atoms): 66 s on 16 vCPUs (Intel Xeon).", "rev-vdW-DF2 relaxation of a crystal and its cell in VASP (272 atoms): 1,769 s on 32 vCPUs (AMD EPYC).", "single points on a crystal, up to r²SCAN+rVV10, in VASP (272 atoms): 828 s on 32 vCPUs (AMD EPYC).", "single points on a crystal, up to PBE0, in VASP (272 atoms): 2,246 s on 32 vCPUs (AMD EPYC).", "rev-vdW-DF2 single point on a molecule in its crystal's shape, in VASP (34 atoms): 94 s on 16 vCPUs (AMD EPYC).", "a search of a molecule's shapes, with the learned potential OrbMol-v2 (34 atoms): 107 s on 8 vCPUs (Intel Xeon).", "rev-vdW-DF2 relaxation of a molecule in VASP, 2 runs (34 atoms): 484 to 656 s each on 16 vCPUs (AMD EPYC).", "single points on a molecule, up to r²SCAN+rVV10, in VASP (34 atoms): 217 s on 16 vCPUs (AMD EPYC).", "single points on a molecule, up to PBE0, in VASP (34 atoms): 345 s on 16 vCPUs (AMD EPYC)."]}